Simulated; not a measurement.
{"subject": "Diffusion of one Hf adatom on Ta(100)", "series": ["Adatoms on Ta(100), in which the adatom changes", "Hf adatoms on metals' bcc (100) faces, in which the substrate's metal changes"], "substrate": "The cell has Ta₉₆ and one adatom, in 13.18 × 13.18 Å at 90°, and is 23.7 Å high. It was cut from the bcc crystal (a = 3.294 Å in r²SCAN+rVV10), and its lowest 32 atoms are held. The clean slab was relaxed in each semilocal method, also from one random shake, which found nothing lower by over 0.02 eV. No other reconstruction was tried, whatever the real face does.", "method": {"r²SCAN+rVV10": "Plane-wave PAW in the DFT code, with a cutoff of 450 eV (the middle of a smooth one), 3 × 3 k-points centred on Γ, Gaussian smearing of 0.15 eV extrapolated to zero, and a dipole correction. Spin is collinear, with a free moment. Each site and saddle is converged to 0.03 eV/Å on DFT's own forces, and each saddle's DFT curvature along its path is negative or nearly zero, unless a doubt says otherwise. Forces had an SCF tolerance of 1e-6 eV an atom, which is looser than the default. Each energy had the default, and the program's search for lower electronic states.", "PBEsol": "Converged in the same way at its own lattice constant (-0.4%), with a cutoff of 420 eV. Its points began at r²SCAN+rVV10's, and it had no search of its own for other sites or paths.", "RPBE": "Converged in the same way at its own lattice constant (+1.4%), with a cutoff of 420 eV. Its points began at r²SCAN+rVV10's, and it had no search of its own for other sites or paths.", "search": "The learned potential PET-MAD-S v1.6.0 and then PET-OMat-S v1.0.0, corrected to this case's 22 r²SCAN+rVV10 points, proposed the structures. From 5 unlike places it found 3 sites and traced 3 paths between sites, and 2 exchanges with one surface atom, of which DFT followed the lowest if it came within about 0.6 eV of the hops. Every energy here is DFT's, but which sites a saddle joins, and the stability of each point in other directions, rest on that corrected potential. An exchange that DFT didn't follow can still end far below the adatom's lowest site.", "left_out": "The energies have no zero-point or thermal part, and no spin–orbit coupling. The cell is neutral, and the surface has no defects but those named."}, "known_errors": ["Against 87 measured barriers on flat faces, mostly of metals, r²SCAN+rVV10's median error is 26% (0.08 eV), more often too high than too low, which misses our mark of 20%. Between cases that share an adatom or a substrate and differ by over 0.1 eV, it has the right order in 169 of 186 pairs, with a mean error of 47% of the mean difference. The measurements have errors too, and those of different laboratories sometimes differ severalfold. On the 67 that all three have, the median errors are 25% in r²SCAN+rVV10, 26% in PBEsol and 19% in RPBE.", "Against 26 measured adsorption energies of metal atoms, nearly all on metals, r²SCAN+rVV10's median error is 26% (0.53 eV; always guessing the measured median gives 15%), and it binds too strongly in 21. That misses our mark of 10%.", "A harder search from other starts, begun on another potential, was made for 24 random cases of this sort. It changed none of 31 barriers by over 0.03 eV, and 2 more had a value in only one of the searches. Rearranged structures are only met by chance, and it met one over 0.1 eV below the usual search's lowest in 1 of those cases. In one its lowest site was 1.6 eV (20%) higher.", "In 15 random cases on flat metals, two more layers with a finer k-mesh and more vacuum changed barriers by a mean of 0.01 eV (2% of their mean size) and at most 0.03 eV, and adsorption energies by a mean of 0.04 eV (1% or less of their mean size) and at most 0.14 eV. In 1 case the larger cell gave no barrier. In one more the two cells' lowest sites were unlike structures, 2.8 eV apart.", "In 11 random cases on flat metals, a wider cell changed barriers by a mean of 0.01 eV (3% of their mean size) and at most 0.07 eV, and adsorption energies by a mean of 0.04 eV (1% of their mean size) and at most 0.11 eV. In one more the two cells' lowest sites were unlike structures, 1.1 eV apart."], "meanings": "An adsorption energy is from the clean slab and the free atom, and is negative where the atom binds. A barrier for hopping is the highest saddle on the lowest route that was found from the adatom's lowest site to a copy of it, less that site's energy. A structure counts as rearranged, and not as a site, if an atom of the slab has left its place, or if the adatom lies over 2 Å below where it would touch the slab from above (by covalent radii).", "energies_eV": {"barrier for hopping, in the easiest direction": {"r²SCAN+rVV10": 0.497, "PBEsol": 0.531, "RPBE": 0.578}, "adsorption energy": {"r²SCAN+rVV10": -5.897, "PBEsol": -6.346, "RPBE": -5.146}}, "agreement_between_methods": ["The barrier for hopping spans 0.081 eV among these 3 methods, or 15% of their mean size.", "The adsorption energy spans 1.200 eV among these 3 methods, or 21% of their mean size.", "They agree on the sign of each energy that more than one of them gives."], "rates_per_second": {"about": "At 25, 100, 250 and 400 °C, for crossing one copy of that saddle from the site that its barrier counts from, by transition-state theory with no tunnelling or recrossing. Every method takes r²SCAN+rVV10's prefactors, which treat the adatom alone, on a held slab, as a quantum harmonic oscillator. The prefactors haven't been checked against measurements, and an error of 0.1 eV in a barrier changes a rate 49-fold at 25 °C and 5.6-fold at 400 °C.", "hopping, in the easiest direction": {"prefactor": "1.5e12, 1.5e12, 1.5e12, 1.5e12 (from vibrations of 2.8, 2.8 and 3.3 THz at the site, and 3.9 and 4.3 THz across the saddle)", "r²SCAN+rVV10": "5.9e3, 2.9e5, 2.4e7, 2.8e8", "PBEsol": "1.6e3, 1.0e5, 1.1e7, 1.6e8", "RPBE": "2.5e2, 2.3e4, 4.0e6, 7.0e7", "fastest_over_slowest": "23, 12, 6, 4"}}, "routes_in_r²SCAN+rVV10": {"barrier for hopping, in the easiest direction": "Routes of this height span the whole plane. On the corrected potential one of them has 1 move, of 3.3 Å, and advances by (0.0, -3.3) Å."}, "sites_and_saddles_in_r²SCAN+rVV10": {"lowest site": {"place": "a fourfold hollow", "nearest_neighbours_A": "4 Ta at 2.82, 1 Ta at 3.12", "height_over_the_clean_slab's_outermost_atom_A": 1.68, "most_displaced_atom_of_the_slab": "Ta, by 0.08 Å", "adatom's_Bader_charge_e": 0.22, "adatom's_Hirshfeld_moment_muB": 0.86, "cell's_moment_muB": 2.6, "change_in_the_work_function_eV": -0.22, "atoms_around_the_adatom_A": "Hf 0.00 0.00 0.00; Ta -1.64 -1.64 -1.60; Ta 1.64 -1.64 -1.60; Ta -1.64 1.64 -1.60; Ta 1.64 1.64 -1.60; Ta 0.00 0.00 -3.12"}, "saddle of the hop": {"energy_over_the_lowest_site_eV": 0.497, "place": "a bridge", "nearest_neighbours_A": "2 Ta at 2.50", "height_over_the_clean_slab's_outermost_atom_A": 1.31, "most_displaced_atom_of_the_slab": "Ta, by 0.61 Å", "adatom's_Bader_charge_e": 0.35, "adatom's_Hirshfeld_moment_muB": 0.0, "change_in_the_work_function_eV": 0.0, "adatom's_rough_share_of_the_motion_along_the_path": 0.85, "atoms_around_the_adatom_A": "Hf 0.00 0.00 0.00; Ta -2.22 -0.16 -1.13; Ta 2.22 -0.16 -1.13; Ta 0.00 1.37 -2.69; Ta 0.00 -1.69 -2.63; Ta -1.64 2.94 -1.27; Ta 1.64 2.94 -1.27; Ta -1.66 -3.32 -1.28; Ta 1.66 -3.32 -1.28"}, "other site 1": {"energy_over_the_lowest_site_eV": 0.485, "place": "0.8 Å from a bridge", "nearest_neighbours_A": "2 Ta at 2.57, 1 Ta at 2.90, 2 Ta at 3.07", "height_over_the_clean_slab's_outermost_atom_A": 1.34, "most_displaced_atom_of_the_slab": "Ta, by 0.58 Å", "adatom's_Bader_charge_e": 0.31, "adatom's_Hirshfeld_moment_muB": 0.0, "change_in_the_work_function_eV": -0.02, "atoms_around_the_adatom_A": "Hf 0.00 0.00 0.00; Ta -2.19 -0.67 -1.17; Ta 2.19 -0.67 -1.17; Ta 0.00 0.79 -2.80; Ta -1.57 2.33 -1.23; Ta 1.57 2.34 -1.23; Ta 0.00 -2.25 -2.58"}}, "clean_surface": {"work_function_eV": {"r²SCAN+rVV10": 3.9, "PBEsol": 3.87, "RPBE": 3.62}, "top_layer's_d_band_centre_from_the_Fermi_level_eV": {"r²SCAN+rVV10": {"Ta": 0.92}}}, "free_atom": {"moment_muB": {"r²SCAN+rVV10": 2.0, "PBEsol": 2.0, "RPBE": 2.0}}, "run_times": ["r²SCAN+rVV10 relaxation of a bulk metal in the DFT code (1 atoms): 12 s on 8 vCPUs (AMD EPYC).", "r²SCAN+rVV10 relaxation of a clean slab (96 atoms): 1,426 s on 16 vCPUs (AMD EPYC).", "search for sites and paths on the learned potential PET-MAD-S v1.6.0 (97 atoms): 171 s on 8 vCPUs (AMD EPYC).", "r²SCAN+rVV10 single points that steer the search in the DFT code, 3 runs (97 atoms): 44 to 48 s each on one H100.", "search for sites and paths on the learned potential PET-OMat-S v1.0.0, corrected to the DFT points so far, 3 runs (97 atoms): 125 to 205 s each on 8 vCPUs (AMD EPYC, Intel Xeon).", "r²SCAN+rVV10 points that settle a minimum, and its search for lower states, in the DFT code, 2 runs (97 atoms): 112 to 143 s each on one H100.", "r²SCAN+rVV10 points that settle a saddle, and its search for lower states, in the DFT code, 2 runs (97 atoms): 151 to 191 s each on one H100.", "r²SCAN+rVV10 single point of a clean slab, with the search for lower states, in the DFT code (96 atoms): 3,203 s on 16 vCPUs (AMD EPYC).", "r²SCAN+rVV10 states of a free atom in the DFT code (1 atoms): 61 s on 8 vCPUs (AMD EPYC).", "r²SCAN+rVV10 single points for the adatom's vibrations in the DFT code, 2 runs (97 atoms): 49 to 95 s each on one H100.", "PBEsol relaxation of a bulk metal in the DFT code (1 atoms): 8 s on 8 vCPUs (AMD EPYC).", "PBEsol relaxation of a clean slab, 2 runs (96 atoms): 50 to 502 s each on 16 vCPUs (AMD EPYC).", "PBEsol single point of a clean slab, with the search for lower states, in the DFT code (96 atoms): 601 s on 16 vCPUs (AMD EPYC).", "PBEsol states of a free atom in the DFT code (1 atoms): 22 s on 8 vCPUs (AMD EPYC).", "PBEsol points that settle a minimum, and its search for lower states, in the DFT code (97 atoms): 89 s on one H100.", "PBEsol points that settle a saddle, and its search for lower states, in the DFT code, 2 runs (97 atoms): 82 to 115 s each on one H100.", "RPBE relaxation of a bulk metal in the DFT code (1 atoms): 9 s on 8 vCPUs (AMD EPYC).", "RPBE relaxation of a clean slab, 2 runs (96 atoms): 108 to 612 s each on 16 vCPUs (AMD EPYC, Intel Xeon).", "RPBE single point of a clean slab, with the search for lower states, in the DFT code (96 atoms): 774 s on 16 vCPUs (Intel Xeon).", "RPBE states of a free atom in the DFT code (1 atoms): 27 s on 8 vCPUs (AMD EPYC).", "RPBE points that settle a minimum, and its search for lower states, in the DFT code (97 atoms): 91 s on one H100.", "RPBE points that settle a saddle, and its search for lower states, in the DFT code, 2 runs (97 atoms): 107 to 110 s each on one H100."]}